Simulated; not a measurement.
{"material": "amorphous Hf₀.₆Ho₀.₄O₁.₈ on GaN", "family": "amorphous insulators on GaN and silicon carbide", "design": {"channel": "GaN", "host": "Hf", "guest": "Ho", "share": 0.4, "nitrogen": 0}, "what": "one cell of amorphous Hf₀.₆Ho₀.₄O₁.₈", "formula": "Hf21Ho14O63", "method": "Quenched from the melt with the learned potential PET-MAD, which also gave the vibrations, and relaxed with its cell in r²SCAN (our DFT code). The gap with vibrations is from one snapshot, so its difference from the gap at rest is noisy. A gap is at Γ. It passes over one filled level for every 20 anions, and up to as many empty ones that are spread over fewer than ten atoms. The optical permittivity is from r²SCAN in VASP.", "check_against_measurements": {"summary": "Barriers for holes were compared with 18 photoemission values from three groups, mostly of simple oxides on GaN. A change of insulator within one group's values was 0.63 eV off, against 1.03 eV for predicting no change, but among the metal oxides alone it was hardly better than predicting no change. Barriers for electrons failed the same check (1.6 eV off, no better than no change), and oxynitrides, the interface's own dipole and the other properties are unchecked.", "properties": {"barrier for holes": {"bar": "missed, with an error in a change of 0.63 eV, where 0.5 was allowed and predicting no change gives 1.03", "least_change_taken_as_resolved": "0.65 eV"}}, "failed": {"barrier for electrons": "an error in a change of 1.63 eV, against a bar of 0.50 and 1.60 for predicting no change"}}, "known_limit": "Against 12 measured cases on GaN and SiC, ten of this method's conduction edges were within about 0.8 eV, as often high as low. MgO's was about 3 eV too low, and that of an oxide of Al and Ti 1.5 eV too high. So a change in the barrier for electrons between insulators was no better than predicting none. Where our DFT code holds a lanthanide's 4f shell in the core, it uses pslibrary's PAW files with an added f projector. That projector was set by agreement with VASP, so a repeat in VASP isn't wholly independent.", "caveats": ["The learned potential treated Ho as Y. DFT has Ho with its 4f shell in the core, so the edges leave out any 4f levels.", "By our own rule, a cell is partly crystallised if its cations' strongest Bragg peak is over half a perfect crystal's. Glassy ones have 0.15 to 0.4 of it, and some lie between.", "The hybrid's gaps of these glasses can miss those of real films by about 2 eV either way. Silica's is 9.9 eV against a measured 8.9 (Afanas'ev and Stesmans, 2000), and MgO's barriers on GaN are 2.3 eV for holes and 0.1 for electrons, against a measured 1.2 and 2.8 (Supardan and colleagues, 2019)."], "quench_ps": 13.8, "partly_crystallised": false, "density_g_cm3": 8.619, "optical_permittivity_zz": 3.881, "gap_ev": {"r2scan": 4.423, "hse06": 5.461, "dielectric_dependent_pbe0": 6.282, "dielectric_dependent_pbe0_with_vibrations": 5.964}, "cations": {"Hf": {"anions_around": 6.286, "median_bond_angstrom": 2.098}, "Ho": {"anions_around": 6.643, "median_bond_angstrom": 2.301}}, "largest_force_left_ev_angstrom": 0.054, "structure_from_learned_potential": {"lattice_angstrom": [[11.222, 0.0, 0.0], [0.0, 11.222, 0.0], [0.0, 0.0, 11.222]], "sites_fractional": [["O", 0.7486, 0.6892, 0.6938], ["O", 0.3999, 0.7942, 0.6281], ["O", 0.8896, 0.1392, 0.0384], ["O", 0.0774, 0.525, 0.8899], ["Hf", 0.9827, 0.362, 0.8585], ["Ho", 0.5894, 0.7531, 0.0137], ["O", 0.5962, 0.9904, 0.1557], ["Hf", 0.6116, 0.869, 0.2764], ["Hf", 0.3431, 0.8974, 0.4746], ["O", 0.1427, 0.3477, 0.1374], ["O", 0.9281, 0.396, 0.0352], ["Hf", 0.2649, 0.3875, 0.2929], ["O", 0.5328, 0.6032, 0.7513], ["O", 0.3403, 0.2986, 0.7115], ["O", 0.9714, 0.5766, 0.286], ["Hf", 0.6945, 0.5265, 0.7791], ["O", 0.2076, 0.5569, 0.2623], ["O", 0.0507, 0.0832, 0.2939], ["Hf", 0.7071, 0.1163, 0.0937], ["Ho", 0.266, 0.4265, 0.8508], ["O", 0.733, 0.6467, 0.9323], ["O", 0.1358, 0.2642, 0.9061], ["Ho", 0.9008, 0.0187, 0.3986], ["O", 0.3008, 0.7275, 0.4242], ["Ho", 0.9756, 0.2449, 0.1959], ["Hf", 0.864, 0.4905, 0.408], ["Ho", 0.5871, 0.0636, 0.5271], ["O", 0.1417, 0.7307, 0.5984], ["Hf", 0.7015, 0.2662, 0.3354], ["O", 0.6755, 0.9108, 0.6274], ["O", 0.7973, 0.1218, 0.2597], ["O", 0.9159, 0.6485, 0.0768], ["O", 0.2729, 0.5194, 0.034], ["Hf", 0.1074, 0.3516, 0.5342], ["Hf", 0.3209, 0.6336, 0.5832], ["Ho", 0.2503, 0.1231, 0.6935], ["Ho", 0.5713, 0.5767, 0.3618], ["O", 0.7707, 0.6502, 0.3668], ["Hf", 0.7919, 0.7557, 0.5298], ["O", 0.1579, 0.0687, 0.0468], ["O", 0.8536, 0.3581, 0.2845], ["Ho", 0.8889, 0.7716, 0.9199], ["Ho", 0.5194, 0.4107, 0.0694], ["Hf", 0.0062, 0.0435, 0.9377], ["Hf", 0.3478, 0.6312, 0.1514], ["O", 0.9315, 0.6269, 0.5316], ["O", 0.5549, 0.2305, 0.4329], ["O", 0.674, 0.5208, 0.173], ["O", 0.0047, 0.8253, 0.3017], ["O", 0.0954, 0.3217, 0.3553], ["O", 0.3927, 0.0668, 0.5673], ["O", 0.1664, 0.5254, 0.5247], ["O", 0.4273, 0.4733, 0.244], ["O", 0.7842, 0.1669, 0.4846], ["O", 0.1241, 0.1797, 0.5658], ["Ho", 0.1098, 0.6722, 0.3996], ["Hf", 0.7009, 0.0025, 0.7945], ["O", 0.0929, 0.3988, 0.7108], ["O", 0.2952, 0.3206, 0.457], ["Ho", 0.2165, 0.1334, 0.3909], ["O", 0.6116, 0.7165, 0.5063], ["O", 0.9218, 0.8938, 0.5596], ["O", 0.9215, 0.3711, 0.5352], ["O", 0.7685, 0.8758, 0.371], ["O", 0.66, 0.3886, 0.6666], ["O", 0.0109, 0.7452, 0.7792], ["O", 0.9969, 0.8954, 0.0303], ["O", 0.3074, 0.2213, 0.2276], ["O", 0.2718, 0.9607, 0.3237], ["O", 0.6663, 0.1444, 0.689], ["O", 0.8648, 0.9562, 0.842], ["O", 0.2282, 0.7564, 0.1272], ["O", 0.1901, 0.9575, 0.5582], ["O", 0.5104, 0.9308, 0.4071], ["O", 0.672, 0.4261, 0.9349], ["O", 0.7366, 0.7998, 0.1389], ["Hf", 0.8697, 0.73, 0.2368], ["Hf", 0.065, 0.88, 0.6623], ["O", 0.44, 0.5244, 0.5116], ["O", 0.6321, 0.2625, 0.163], ["O", 0.3812, 0.3004, 0.9781], ["O", 0.5075, 0.7319, 0.2265], ["Hf", 0.2446, 0.2258, 0.0571], ["O", 0.5976, 0.8571, 0.8429], ["Hf", 0.0659, 0.5872, 0.7039], ["Hf", 0.57, 0.7617, 0.6821], ["Ho", 0.0869, 0.5369, 0.0914], ["Hf", 0.7865, 0.51, 0.0458], ["O", 0.8756, 0.4866, 0.7742], ["O", 0.4789, 0.6053, 0.0255], ["O", 0.2495, 0.585, 0.7389], ["O", 0.691, 0.4308, 0.4227], ["Hf", 0.7921, 0.2716, 0.6384], ["O", 0.6497, 0.0938, 0.9323], ["O", 0.1102, 0.006, 0.7883], ["Ho", 0.1402, 0.9178, 0.1791], ["Ho", 0.4649, 0.3429, 0.5707], ["O", 0.8957, 0.228, 0.7739]]}, "structure_after_r2scan": {"lattice_angstrom": [[11.003, -0.224, -0.248], [-0.224, 11.219, 0.01], [-0.248, 0.01, 11.038]], "sites_fractional": [["O", 0.767, 0.6967, 0.6975], ["O", 0.4283, 0.8249, 0.6338], ["O", 0.8599, 0.1091, 0.0397], ["O", 0.0744, 0.5167, 0.8993], ["Hf", 0.9567, 0.3591, 0.8547], ["Ho", 0.5868, 0.7705, 0.0013], ["O", 0.5733, 0.9446, 0.114], ["Hf", 0.6253, 0.8702, 0.2752], ["Hf", 0.3477, 0.8965, 0.4723], ["O", 0.1229, 0.3482, 0.1567], ["O", 0.9001, 0.3941, 0.0261], ["Hf", 0.2578, 0.3986, 0.2917], ["O", 0.5242, 0.6383, 0.7358], ["O", 0.304, 0.3088, 0.6964], ["O", 0.9758, 0.5707, 0.265], ["Hf", 0.671, 0.538, 0.7792], ["O", 0.2203, 0.5715, 0.2635], ["O", 0.0264, 0.1096, 0.3036], ["Hf", 0.6765, 0.0947, 0.0805], ["Ho", 0.2585, 0.4231, 0.8582], ["O", 0.7201, 0.6471, 0.9309], ["O", 0.0746, 0.2358, 0.9407], ["Ho", 0.8865, 0.0345, 0.4143], ["O", 0.3139, 0.7248, 0.4438], ["Ho", 0.9597, 0.2376, 0.1634], ["Hf", 0.8989, 0.4663, 0.3997], ["Ho", 0.5821, 0.0827, 0.5077], ["O", 0.1696, 0.7391, 0.6245], ["Hf", 0.6877, 0.2643, 0.3217], ["O", 0.6865, 0.9582, 0.6253], ["O", 0.723, 0.0755, 0.277], ["O", 0.9132, 0.6514, 0.063], ["O", 0.2897, 0.473, 0.0592], ["Hf", 0.1274, 0.3515, 0.5569], ["Hf", 0.3574, 0.6423, 0.6163], ["Ho", 0.2589, 0.1154, 0.6865], ["Ho", 0.587, 0.5665, 0.3763], ["O", 0.7934, 0.6293, 0.3696], ["Hf", 0.8239, 0.7372, 0.5229], ["O", 0.1688, 0.0599, 0.0619], ["O", 0.8549, 0.3317, 0.2782], ["Ho", 0.8674, 0.784, 0.8989], ["Ho", 0.5, 0.4029, 0.0726], ["Hf", 0.0136, 0.0448, 0.9363], ["Hf", 0.3675, 0.6295, 0.1586], ["O", 0.9617, 0.613, 0.5384], ["O", 0.5391, 0.2507, 0.4146], ["O", 0.67, 0.4877, 0.1886], ["O", 0.0382, 0.8015, 0.2962], ["O", 0.086, 0.4168, 0.3873], ["O", 0.3884, 0.0915, 0.5447], ["O", 0.1983, 0.5305, 0.5657], ["O", 0.4334, 0.4737, 0.2572], ["O", 0.7715, 0.1785, 0.4795], ["O", 0.1191, 0.1724, 0.5597], ["Ho", 0.1284, 0.6496, 0.4139], ["Hf", 0.7313, 0.0628, 0.7775], ["O", 0.0882, 0.397, 0.73], ["O", 0.281, 0.3146, 0.4499], ["Ho", 0.2135, 0.125, 0.3885], ["O", 0.637, 0.7283, 0.5031], ["O", 0.9351, 0.8887, 0.5565], ["O", 0.9349, 0.36, 0.5474], ["O", 0.7975, 0.8579, 0.3609], ["O", 0.6205, 0.4131, 0.6591], ["O", 0.0124, 0.7421, 0.7834], ["O", 0.994, 0.8924, 0.0264], ["O", 0.3036, 0.2287, 0.2318], ["O", 0.2664, 0.9567, 0.318], ["O", 0.636, 0.1836, 0.6708], ["O", 0.891, 0.9704, 0.8135], ["O", 0.2329, 0.7308, 0.0952], ["O", 0.1994, 0.9579, 0.5619], ["O", 0.5153, 0.9309, 0.3986], ["O", 0.6428, 0.4341, 0.9339], ["O", 0.7316, 0.7816, 0.1401], ["Hf", 0.8825, 0.7249, 0.2341], ["Hf", 0.0767, 0.8803, 0.6744], ["O", 0.447, 0.5243, 0.5179], ["O", 0.6144, 0.2453, 0.1446], ["O", 0.3639, 0.276, 0.9616], ["O", 0.5144, 0.7217, 0.2491], ["Hf", 0.2321, 0.2272, 0.0651], ["O", 0.6628, 0.8661, 0.8449], ["Hf", 0.0908, 0.5961, 0.7157], ["Hf", 0.606, 0.7988, 0.676], ["Ho", 0.089, 0.5493, 0.0948], ["Hf", 0.7704, 0.513, 0.0503], ["O", 0.837, 0.4568, 0.757], ["O", 0.482, 0.6076, 0.0265], ["O", 0.274, 0.5922, 0.7746], ["O", 0.7203, 0.4143, 0.4445], ["Hf", 0.7672, 0.3137, 0.6213], ["O", 0.6285, 0.0989, 0.9101], ["O", 0.1349, 0.0067, 0.8002], ["Ho", 0.1537, 0.8879, 0.1619], ["Ho", 0.4514, 0.3361, 0.5676], ["O", 0.8571, 0.2173, 0.767]]}, "run_times": ["r²SCAN and HSE06 on the channel's crystal in our DFT code (4 atoms): 11 s on 16 vCPUs (Intel Xeon).", "melt, quench and vibrations of the glass with PET-MAD, 6 runs (98 atoms): 1,258 to 1,694 s each on 4 vCPUs (AMD EPYC).", "r²SCAN relaxation of the glass in our DFT code, 6 runs (98 atoms): 196 to 528 s each on 16 vCPUs (AMD EPYC, Intel Xeon).", "levels of the glass in our DFT code, once with HSE06 and twice with dielectric-dependent PBE0, 6 runs (98 atoms): 441 to 829 s each on 16 vCPUs (AMD EPYC, Intel Xeon).", "melt and quench of the insulator on the channel with PET-MAD, 10 runs (275 atoms): 1,005 to 2,086 s each on 16 vCPUs (AMD EPYC, Intel Xeon).", "r²SCAN relaxation of the stack in our DFT code, 10 runs (365 atoms): 457 to 1,437 s each on 16 vCPUs (Intel Xeon)."]}